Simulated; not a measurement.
{"step": "CH3CH(CH3)NCHCH3* → CH3CH(CH3)NCCH3* + H*", "face": "θ-CuAl₂(001)", "about": "Part of a network of reactions for the thermal atomic layer deposition of CuAl2 on itself. The slab was cut from the crystal at rev-vdW-DF2's lattice (a = 6.044, c = 4.870 Å), and is 7.1 Å thick, with its lowest 55% of atoms held and Al outermost. In rev-vdW-DF2 it had the lowest surface energy of 29 endings of 9 low-index faces that aren't polar, each in its smallest cell, at chemical potentials midway between those of the film's equilibria with its two neighbouring solids. In rev-vdW-DF2's tests of this slab with Cl, CO and an adatom, a finer k-mesh than the energies' moved an energy of adsorption by up to 0.07 eV (5.8%), a wider cell (where the site was the same) by 0.02 eV (1.8%), and more held layers by 0.10 eV (8.0%), where the percentages are of those energies' mean size. The film is taken to be this form of the crystal, though it may grow in another, or be amorphous.", "method": "Plane-wave PAW DFT in our DFT code. rev-vdW-DF2 made the structures and vibrations, from starts that learned potentials proposed, and r²SCAN+rVV10, optB88-vdW and RPBE are single points on those structures. optB88-vdW is close kin to rev-vdW-DF2, so their agreement shows little, and RPBE has no dispersion, so it binds large fragments too weakly. A star marks what is adsorbed. Each fragment is alone in its cell on a clean face, where a film that grows is crowded and rough. Energies are electronic, with no zero-point energy unless they say so. The slab is Al64Cu24, with its lowest 48 atoms held, in a cell of 1.46 nm² by 25 Å, with a dipole correction. Its k-mesh is 3×3 for structures and 3×3 for energies, which are extrapolated from a Gaussian smearing of 0.2 eV. Each energy had a search for lower electronic states. rev-vdW-DF2's also tested for a magnet, and the other methods have spin only where it found one. Wavenumbers are with the slab held still, so by the reduced mass the stretch of a bond to one of its atoms is too low, by up to about half where that atom is much the lighter. Reactants and products are each at their lowest found, and apart, from runs that aren't among those timed here. Free molecules and solids were relaxed in rev-vdW-DF2 too, in cells and meshes of their own, and each method has one cutoff for them and the slab. Atoms count as bonded within 1.22 times the sum of their covalent radii plus 0.1 Å, and hollows of different stacking aren't told apart.", "search": "The learned potential PET-MAD began 18 scans and 40 guesses with the bonds half made, and refined the lowest, which it also tried at 24 other places. Another learned potential climbed from 32 copies of the lowest tops. DFT tried 4 of the lowest paths, and a lower one may exist. Moves between sites and conformers are taken to be faster than the step. One calculator jumped between all these structures, which is the likely cause of any warning on its trajectory's energy.", "known_errors": ["Against 15 barriers of small molecules on Ru, Rh, Ir and NiAl, derived from measurements (three are those of functionals that match molecular beams, one of them RPBE), the mean absolute error was 0.41 eV (46% of the mean size) in rev-vdW-DF2, 0.50 (55%) in r²SCAN+rVV10, 0.35 (39%) in optB88-vdW and 0.16 (18%) in RPBE. On average rev-vdW-DF2 put the 7 from the gas 0.56 eV (77%) too low, the 5 splittings on the surface 0.29 eV (31%) too low and the 3 recombinations 0.28 eV (22%) too high. In rev-vdW-DF2, 29 differences between them of over 0.2 eV (0.87 on average) were 58% off, and 86% had the right sign. So rev-vdW-DF2 missed our pass mark (0.2 eV and 25%, with differences under 50% off and 85% right in sign). RPBE met it. Trends between faces are barely tested. No measured case had a halogen, a precursor or a large ligand, or was on Mo or a silicide.", "A random 162 steps were searched again on PET-MAD alone, about three times as hard and from another seed. In rev-vdW-DF2 its top was over 0.1 eV lower (about 14% of a typical barrier) in 24, and that much higher in 11. Only 10 of the lower ones were converged saddles that lead to the products, and those were at most 0.5 eV lower.", "As a test of the program alone, VASP made r²SCAN+rVV10 single points on the same structures for 1099 steps of smaller fragments without spin. Its barriers differed from our DFT code's by a mean 0.004 eV (0.6% of their mean size), and by at most 0.03."], "outcome": "The top is a saddle that was converged on DFT's forces, with a negative curvature along its mode. DFT relaxations from its two sides gave the structures before and after it. Those could stop at 0.05 eV/Å, so either may be a shelf and no true minimum.", "top_above_the_reactants_eV": {"rev-vdW-DF2": 1.11, "r²SCAN+rVV10": 1.16, "optB88-vdW": 1.08, "RPBE": 0.97, "range": "0.19 eV, 18% of their mean size (0.08 eV without RPBE)"}, "top_above_the_free_molecule_eV": {"rev-vdW-DF2": -1.04, "r²SCAN+rVV10": -1.23, "optB88-vdW": -1.17, "RPBE": 0.11, "range": "1.34 eV, 151% of their mean size (0.19 eV without RPBE)", "signs": "differ, but only by RPBE's"}, "reaction_energy_eV": {"rev-vdW-DF2": 0.77, "r²SCAN+rVV10": 0.97, "optB88-vdW": 0.7, "RPBE": 0.62, "range": "0.35 eV, 46% of their mean size (0.27 eV without RPBE)", "signs": "agree"}, "rates": {"about": "By transition-state theory, at kT/h over the highest in free energy of the top and the two sides, with no tunnelling, diffusion or count of equivalent paths. Where two fragments meet, a constant is per site, and is to be multiplied by both coverages. The adsorbate's atoms vibrate harmonically on a rigid slab, with imaginary modes and those under 50 cm⁻¹ raised to that, which understates the entropy of what is loosely bound.", "°C": [200, 300, 400], "forward": {"rev-vdW-DF2_zero_point_change_to_the_top_eV": -0.15, "rev-vdW-DF2_prefactor_over_the_top_at_300_°C_per_s": "2.9e+13", "log10_rate_constant_per_s": {"rev-vdW-DF2": [3.1, 5.0, 6.3], "r²SCAN+rVV10": [2.5, 4.5, 5.9], "optB88-vdW": [3.4, 5.2, 6.5], "RPBE": [4.6, 6.2, 7.4], "range": [2.1, 1.7, 1.5], "range_without_RPBE": [0.9, 0.7, 0.6]}}, "backward": {"rev-vdW-DF2_zero_point_change_to_the_top_eV": 0.01, "rev-vdW-DF2_prefactor_over_the_top_at_300_°C_per_s": "1.0e+13", "log10_rate_constant_per_s": {"rev-vdW-DF2": [9.2, 9.9, 10.4], "r²SCAN+rVV10": [10.8, 11.2, 11.5], "optB88-vdW": [8.7, 9.5, 10.0], "RPBE": [9.2, 9.8, 10.3], "range": [2.1, 1.7, 1.5], "range_without_RPBE": [2.1, 1.7, 1.5]}}, "from_the_gas": {"about": "Of an ideal gas that is trapped at every collision, and then either leaves or takes this step, on 15 sites a nm².", "collisions_per_site_and_s_at_10_Pa": [8800.0, 8000.0, 7300.0], "log10_chance_per_collision": {"rev-vdW-DF2": [0.0, 0.0, 0.0], "r²SCAN+rVV10": [0.0, 0.0, 0.0], "optB88-vdW": [0.0, 0.0, 0.0], "RPBE": [-5.8, -5.6, -5.5], "range": [5.8, 5.6, 5.5], "range_without_RPBE": [0.0, 0.0, 0.0]}}}, "in_rev-vdW-DF2": {"apart": {"CH3CH(CH3)NCHCH3*": "C to 1 Al; N to 2 Al", "CH3CH(CH3)NCCH3*": "C to 2 Al; N to 1 Al", "H*": "H to 1 Al"}, "along_the_path": {"before": {"eV_against_the_top_on_the_structures_mesh": -0.76, "parting_C5–H6_Å": 1.11, "bonded": "C to 1 Al; N to 2 Al"}, "top": {"eV_against_the_top_on_the_structures_mesh": 0.0, "parting_C5–H6_Å": 1.74, "bonded": "C to 1 Al; H to 1 Al; N to 1 Al"}, "after": {"eV_against_the_top_on_the_structures_mesh": -0.16, "parting_C5–H6_Å": 2.73, "bonded": "C to 1 Al; H to 1 Al; N to 1 Al"}}, "at_the_top": {"bonds_to_the_slab_Å": {"C5–Al(s)": [2.06], "H6–Al(s)": [1.68], "N7–Al(s)": [1.91]}, "own_bonds_Å": {"C1–C5": 1.52, "C5–N7": 1.34, "N7–C8": 1.48, "C8–C10": 1.52, "C8–C14": 1.53}, "bader_charge_e": -1.61, "bader_charges_e": {"C1": 0.01, "C5": -0.06, "N7": -1.38, "C8": 0.34, "C10": 0.01, "C14": 0.01}, "work_function_eV": {"clean": 4.06, "with_it": 3.6}, "largest_move_of_a_slab_atom_Å": 0.65, "wavenumbers_cm-1": "510i 42 61 106 123 150 174 206 227 246 266 302 375 398 449 526 634 764 829 888 902 928 932 980 1066 1111 1134 1167 1298 1319 1327 1339 1346 1363 1411 1425 1428 1439 1440 1448 1503 2916 2918 2926 2946 2981 2989 2996 3007 3011 3015", "structure_Å": "C1 0.00 0.00 2.91; H2 -0.91 0.55 3.21; H3 -0.32 -1.01 2.60; H4 0.65 -0.11 3.80; C5 0.65 0.72 1.75; H6 1.93 -0.45 1.61; N7 1.28 1.90 1.93; C8 1.69 2.34 3.29; H9 0.93 1.98 4.00; C10 1.71 3.86 3.37; H11 0.74 4.29 3.07; H12 1.93 4.18 4.40; H13 2.49 4.29 2.72; C14 3.05 1.73 3.66; H15 3.03 0.63 3.56; H16 3.83 2.12 2.99; H17 3.32 1.99 4.69; Al(s) -0.13 0.22 -0.08; Al(s) 2.73 -0.95 0.22; Al(s) 2.01 2.50 0.27"}}, "notes": ["No barrier was sought between the gas and its adsorbed state."], "run_times": ["a search for a fragment's poses with the learned potential PET-MAD (105 atoms): 703 s on 16 vCPUs (Intel Xeon).", "a search for a step's saddles with the learned potential PET-MAD (105 atoms): 1,403 s on 16 vCPUs (Intel Xeon).", "rev-vdW-DF2 search for a saddle and its ends in our DFT code, with the learned potential PET-MAD choosing the steps, 2 runs (105 atoms): 734 to 2,446 s each on 16 vCPUs (AMD EPYC, Intel Xeon).", "rev-vdW-DF2 relaxation of a slab in our DFT code (88 atoms): 45 s on 16 vCPUs (AMD EPYC).", "rev-vdW-DF2 single point on a slab in our DFT code, with a search for lower electronic states, 3 runs (88 to 105 atoms): 29 to 809 s each on 16 vCPUs (AMD EPYC, Intel Xeon).", "r²SCAN+rVV10 single point on a slab in our DFT code, with a search for lower electronic states, 2 runs (88 to 105 atoms): 112 to 210 s each on 16 vCPUs (AMD EPYC, Intel Xeon).", "optB88-vdW single point on a slab in our DFT code, with a search for lower electronic states, 2 runs (88 to 105 atoms): 32 to 63 s each on 16 vCPUs (AMD EPYC).", "RPBE single point on a slab in our DFT code, with a search for lower electronic states, 2 runs (88 to 105 atoms): 34 to 73 s each on 16 vCPUs (AMD EPYC, Intel Xeon).", "searches for saddles and their ends with a learned potential, and not DFT (105 atoms): 19 s on one shared H100.", "rev-vdW-DF2 force constants of an adsorbate by finite differences in our DFT code, 3 runs (105 atoms): 683 to 924 s each on 16 vCPUs (AMD EPYC)."]}